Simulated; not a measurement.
{"formula": "Rb3Sc(OH)6", "space_group": "R-3c", "property": "Bader charges", "method": {"name": "r²SCAN, with Bader's analysis of the density", "program": "our DFT code", "known_error": "In our tests on over 100 crystals, our DFT code's and VASP's mean charges of an element differed by 0.01 e in the median, and by about 0.3 e at most, in perchlorates, where our DFT code's match a calculation with all the electrons."}, "notes": ["A Bader charge is not an oxidation state: in a salt it's usually smaller, and in an alloy it also counts how the atoms share the space.", "Our own script averages the atoms' charges, and gives any maximum of the density on a bond between two like atoms of a non-metal or metalloid to those atoms.", "The remaining notes are on the crystal's structure and ground state.", "The gap in r²SCAN is typically 20 to 30% too narrow, by our tests."], "structure": {"cell": {"a": 11.376, "c": 11.408}, "sites": [["Rb", "18e", 0.3792, 0, 0.25], ["Sc", "6b", 0, 0, 0], ["O", "36f", 0.0162, 0.1603, 0.3913], ["H", "36f", 0.0563, 0.158, 0.3177]], "relaxed_in": "r²SCAN", "starting_structure": "a calculated one from the Materials Project"}, "values": {"mean_charges_e": {"Rb": 0.87, "Sc": 2.15, "O": -1.3, "H": 0.51}, "mean_basin_volumes_Å3": {"Rb": 25.7, "Sc": 8.5, "O": 17.8, "H": 3.5}}, "ground_state": {"method": "r²SCAN", "program": "our DFT code", "energy_above_hull_meV_per_atom": 10, "magnetic_order": "none"}, "run_times": {"this_property": ["Our DFT code, r²SCAN single point with Bader charges (32 atoms, 100 k-points): 11 s on 16 vCPUs (AMD EPYC)."]}}